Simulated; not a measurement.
{"series": "Guests put into the same voids of amorphous W₆₄B₂₀N₁₆, in which only the guest changes", "guest": "Ir", "host": "amorphous W₆₄B₂₀N₁₆", "what": "One extra Ir atom, put in turn into each cell's roomiest void and the roomiest that lies 4.5 Å or more from that, and the lowest way that was found out of the place in which it comes to rest. That can be the site of a host atom, which it has pushed away. These are single hops, often uphill or with neighbours moving too, and not a path across the film.", "method": "Plane-wave PAW DFT in our DFT code, in neutral cells at the host's own lattice, with a Gaussian smearing of 0.1 eV and no vibrational terms. r²SCAN relaxed the atoms to about 0.025 eV/Å, and ran climbing-image elastic bands to 0.06, at the one k-point (¼, ¼, ¼) and without the program's default test that a top has only one unstable direction. Its energies are single points with a search for lower electronic states, on a shifted 2×2×2 mesh, with a smooth cutoff centred on 570 eV, and are extrapolated to no smearing. PBEsol and RPBE have the same structures, scaled to the host's volume in that functional, with no relaxation or search of their own, so a very low barrier can come out negative. They start from r²SCAN's state, or for a foreign guest from V to Ni afresh, with a moment on it.", "search": "The learned potential PET-MAD-S 1.6 let the guest fall, up to six times, to any lower state that it found within 2 Å or behind a barrier under 0.3 eV. It then pulled it in up to 16 directions until it rested in a well 2 Å or more away, and relaxed up to six of those paths. r²SCAN ran up to four of the lowest. From r²SCAN's start, another learned potential then made bands to up to 32 points around the guest, and r²SCAN ran up to three of the lowest. Where r²SCAN met a lower start, both searches proposed again from there, for up to six rounds in all. r²SCAN's lowest band from the last start that moves the guest 1.8 Å or more is given, with any that ends in a well preferred.", "definitions": "The solution energy is the cell's with the guest, less the host's and that of an atom of the guest's element. Where the host relaxed to a lower state once the guest was taken out, that state is the reference (host_settled_by_eV). The barrier is the path's top over its start, and the top over the element is the sum of those two. Any settling of the glass along the path counts in its top and end. An element's reference is its crystal, relaxed in each functional: face-centred cubic Ir. A rate is (kT/h) exp(−barrier/kT), with that prefactor assumed, for a guest that is already at the start. It ignores the hop back, and so is no rate of diffusion. Neighbours lie within 0.45 Å of the sum of the two covalent radii. Charges and volumes are Bader's, and are null where the program warned of unstable basins at or beside the guest, and for Be, whose charges proved erratic. Moments are Hirshfeld's, and in a host that is otherwise no magnet a small one on the cell alone may be an artefact. atoms_near lists those within 3.6 Å of the guest, by their x, y and z from it in Å. band is at the one k-point, and gives each image's distance of the guest from its start in Å, and its energy in eV. Of the other bands, an unfinished one was usually stopped as too high, so its top is no saddle, and one to no well ends under 0.05 eV below its top. band's_warnings are the program's own codes. estimated_change_at_a_relaxed_volume_eV comes from the pressures and the bulk modulus, and isn't included in any value.", "lab_check": "This missed its check. It rests on three loose measurements of Cu's activation energy, with a mark of 25% on average. The last probably includes the energy of solution, and our mean top over the element is 58% under it. We found no value that we could use for amorphous Ta–N, Ta–Si–N, Ti–Si–N, W–N or a carbide. In 32 scored cases in metallic glasses the same barrier was on average 53% off, and too low in all. So these single hops' barriers and rates shouldn't be taken for those of long-range diffusion. No solution energy was checked.", "known_errors": "Sites differ, so in nitrides and carbides a case's mean solution energy has a standard error of about 0.24 eV (34% of its typical size), and its mean barrier one of 0.23 eV (18%). In other hosts those are 0.16 eV (26%) and 0.18 eV (16%). A missed path leaves a barrier too high, and a missed site leaves a solution energy too high and usually its barrier too low. A settling of the glass that no run exposed counts as binding, and leaves a solution energy too low. The later rounds of the search lowered the first round's top by over 0.1 eV in 161 of 791 voids. In 5% of hops the motion across the top is chiefly the host's, so the barrier of the guest's own step may differ. In 15 cases, a search twice as hard from another seed moved 90 solution energies by a mean of 0.24 eV (31% of their mean size): 22 down and 14 up by over 0.1 eV, and at worst by 2.0. It moved 88 barriers by a mean of 0.29 eV (22% of their mean size): 22 down and 24 up by over 0.1 eV, and at worst by 2.5. It moved those 15 cases' mean barriers by a mean of 0.16 eV (12% of their mean size). Going from the one k-point to the mesh moved 1309 barriers of voids and vacancies by a mean of 0.05 eV (5% of their mean size), and a 3×3×3 mesh then moved 16 voids' barriers by a mean of 0.02 eV (1% of their mean size). VASP's r²SCAN, on the same structures, differed from 23 barriers by a mean of 0.005 eV (0.5% of their mean size). The test of a top's order left 13 voids' barriers unchanged, 12 of them in metallic glasses. Three more, in trial cells of nitrides, gave no comparison, as the repeat found a lower start. No larger cell was tried.", "the_host": {"cells": "3 periodic cells with no surface, chosen from four or five for a low energy and no strong Bragg peak, though so small a cell can be partly ordered or demixed. Learned potentials quenched them from the melt (NEP89, under 1 GPa, at about 10 and 200 K/ps; PET-MAD-S 1.6 at about 400 K/ps), with springs to keep hot anions from pairing. The learned PET-MAD-S 1.6 annealed each briefly and kept whichever of 630 or more local disturbances, swaps of unlike atoms among them, lowered it, and r²SCAN relaxed it to about zero stress. Such a glass can still settle further, and a deposited film can be more porous, less pure or crystalline.", "atoms_in_a_cell": {"B": 22, "N": 18, "W": 70}, "in_r²SCAN_without_spin": {"density_g_cm3": 16.06, "one_cell's_rough_bulk_modulus_GPa": 290, "states_at_the_Fermi_level_per_eV_and_atom": 0.43, "mean_Bader_charges_e": {"B": -0.95, "N": -1.54, "W": 0.7}}}, "over_the_voids": {"solution_energy_eV": {"count": 6, "mean": {"r²SCAN": 0.14, "PBEsol": 0.09, "RPBE": 0.18}, "r²SCAN's_range": [-0.73, 0.85], "r²SCAN's_standard_error": 0.22, "methods'_agreement_beyond_0.05_eV": {"on_each_member's_sign": {"agree": 4, "disagree": 1, "too_close_to_tell": 1}, "on_each_pair's_order": {"agree": 14, "disagree": 1}}}, "barrier_eV": {"count": 6, "mean": {"r²SCAN": 2.1, "PBEsol": 2.08, "RPBE": 2.01}, "r²SCAN's_range": [1.35, 2.87], "r²SCAN's_standard_error": 0.23, "methods'_agreement_beyond_0.05_eV": {"on_each_member's_sign": {"agree": 6, "disagree": 0}, "on_each_pair's_order": {"agree": 14, "disagree": 0, "too_close_to_tell": 1}}}, "top_over_the_element_eV": {"count": 6, "mean": {"r²SCAN": 2.24, "PBEsol": 2.16, "RPBE": 2.19}, "r²SCAN's_range": [2.76], "r²SCAN's_standard_error": 0.19, "methods'_agreement_beyond_0.05_eV": {"on_each_member's_sign": {"agree": 6, "disagree": 0}, "on_each_pair's_order": {"agree": 14, "disagree": 1}}}}, "voids": [{"cell": 1, "solution_energy_eV": {"r²SCAN": 0.29, "PBEsol": 0.24, "RPBE": 0.32}, "barrier_eV": {"r²SCAN": 2.08, "PBEsol": 2.15, "RPBE": 1.98}, "top_over_the_element_eV": {"r²SCAN": 2.37, "PBEsol": 2.39, "RPBE": 2.3}, "end_over_start_eV": {"r²SCAN": 1.37, "PBEsol": 1.42, "RPBE": 1.37}, "log10_of_the_hop's_rate_per_s": {"100 °C": {"r²SCAN": -15.2, "PBEsol": -16.2, "RPBE": -13.8, "spread": 2.4}, "400 °C": {"r²SCAN": -2.4, "PBEsol": -3.0, "RPBE": -1.6, "spread": 1.4}}, "in_r²SCAN": {"start's_distance_from_the_void_Å": 0.2, "at_the_start": {"neighbours": {"N": {"count": 2, "shortest_Å": 2.11, "mean_Å": 2.22}, "W": {"count": 9, "shortest_Å": 2.58, "mean_Å": 2.81}}, "charge_e": -0.7, "volume_Å³": 17.2, "moment_μB": 0.0, "atoms_near": "N -1.68 -0.56 1.15; N -0.11 1.82 1.43; W 1.45 0.71 2.01; W 0.76 -1.45 -2.03; W -1.19 0.92 -2.15; W -1.25 -2.34 0.11; W 1.51 -2.21 0.45; W 1.13 2.18 -1.23; W -1.49 2.37 0.15; N 1.33 -1.42 2.26; N -2.74 0.98 -0.75; W -1.17 0.73 2.98; W 3.21 -0.57 -0.53; N 2.89 1.24 -1.33; N -2.77 -1.80 -1.19"}, "host_atoms_displaced_over_1_Å_at_the_start": {"B": 1}, "rise_in_the_cell's_pressure_on_insertion_GPa": 2.6, "estimated_change_at_a_relaxed_volume_eV": {"solution_energy": -0.11, "barrier": -0.13}, "at_the_top": {"neighbours": {"B": {"count": 1, "shortest_Å": 2.17, "mean_Å": 2.17}, "N": {"count": 1, "shortest_Å": 2.14, "mean_Å": 2.14}, "W": {"count": 10, "shortest_Å": 2.45, "mean_Å": 2.88}}, "charge_e": -0.68, "volume_Å³": 17.7, "moment_μB": 0.0}, "moving_most_across_the_top": "W, 2.4 Å from the guest", "at_the_end": {"neighbours": {"B": {"count": 2, "shortest_Å": 2.2, "mean_Å": 2.41}, "N": {"count": 1, "shortest_Å": 2.01, "mean_Å": 2.01}, "W": {"count": 11, "shortest_Å": 2.76, "mean_Å": 3.02}}, "charge_e": -0.49, "volume_Å³": 17.9, "moment_μB": 0.0}, "jump_Å": 2.29, "neighbours_left_behind": 6, "other_atoms_that_moved_over_1_Å": ["W 2.5", "N 1.6", "B 1.4"], "band": [[0.0, 0.0], [0.1, 0.37], [0.1, 0.86], [0.1, 0.55], [0.1, 0.75], [0.3, 1.42], [1.1, 1.95], [2.1, 2.05], [2.4, 2.12], [2.4, 1.34], [2.3, 1.38]], "band's_warnings": ["neb_end_point"], "other_bands'_tops_eV": ["3.05", "3.18", "2.93 (to no well)", "4.05 (unfinished)"], "moved_with_spin": false, "rise_in_the_cell's_pressure_from_start_to_top_GPa": 1.3}}, {"cell": 1, "took_the_site_of_a_host_atom": "W", "solution_energy_eV": {"r²SCAN": -0.73, "PBEsol": -0.67, "RPBE": -0.57}, "barrier_eV": {"r²SCAN": 2.52, "PBEsol": 2.43, "RPBE": 2.41}, "top_over_the_element_eV": {"r²SCAN": 1.79, "PBEsol": 1.75, "RPBE": 1.84}, "end_over_start_eV": {"r²SCAN": 1.01, "PBEsol": 1.16, "RPBE": 0.95}, "log10_of_the_hop's_rate_per_s": {"100 °C": {"r²SCAN": -21.1, "PBEsol": -19.9, "RPBE": -19.7, "spread": 1.4}, "400 °C": {"r²SCAN": -5.7, "PBEsol": -5.0, "RPBE": -4.9, "spread": 0.8}}, "in_r²SCAN": {"start's_distance_from_the_void_Å": 3.2, "at_the_start": {"neighbours": {"B": {"count": 1, "shortest_Å": 2.12, "mean_Å": 2.12}, "W": {"count": 10, "shortest_Å": 2.61, "mean_Å": 2.85}}, "charge_e": -1.0, "volume_Å³": 18.0, "moment_μB": 0.0}, "host_atoms_displaced_over_1_Å_at_the_start": {"B": 1, "W": 1}, "rise_in_the_cell's_pressure_on_insertion_GPa": 2.67, "estimated_change_at_a_relaxed_volume_eV": {"solution_energy": -0.11, "barrier": -0.02}, "at_the_top": {"neighbours": {"B": {"count": 1, "shortest_Å": 2.43, "mean_Å": 2.43}, "N": {"count": 2, "shortest_Å": 1.96, "mean_Å": 2.0}, "W": {"count": 10, "shortest_Å": 2.67, "mean_Å": 2.94}}, "charge_e": -0.33, "volume_Å³": 16.8, "moment_μB": 0.0, "atoms_near": "N -0.57 0.34 -1.85; N 0.83 -0.19 1.85; B -1.84 0.84 -1.34; W -1.14 0.09 2.41; W 0.70 2.03 1.61; W -1.07 -2.32 -1.02; W 0.52 2.44 -1.26; W 2.65 -0.35 0.90; W 1.59 -2.35 -0.68; W -1.81 2.35 0.39; W 0.61 -2.28 1.99; W 0.29 -1.14 -2.99; N 2.14 1.45 -2.01; W -3.40 0.13 0.64"}, "moving_most_across_the_top": "N, 2.0 Å from the guest", "at_the_end": {"neighbours": {"B": {"count": 1, "shortest_Å": 2.04, "mean_Å": 2.04}, "W": {"count": 7, "shortest_Å": 2.49, "mean_Å": 2.67}}, "charge_e": -1.16, "volume_Å³": 19.3, "moment_μB": 0.0}, "jump_Å": 2.18, "neighbours_left_behind": 7, "other_atoms_that_moved_over_1_Å": ["N 3.6", "B 1.5", "W 1.1"], "band": [[0.0, 0.0], [0.1, 0.33], [0.2, 0.98], [0.4, 2.47], [0.4, 1.88], [0.6, 2.6], [1.0, 2.26], [1.4, 1.99], [2.1, 1.49], [2.1, 1.29], [2.2, 1.02]], "other_bands'_tops_eV": ["3.64", "3.79", "3.79 (unfinished)", "5.05 (unfinished)", "5.24 (unfinished)"], "moved_with_spin": false, "rise_in_the_cell's_pressure_from_start_to_top_GPa": 0.26}}, {"cell": 2, "solution_energy_eV": {"r²SCAN": -0.01, "PBEsol": -0.11, "RPBE": 0.09}, "end_over_start_eV": {"PBEsol": 1.5, "RPBE": 1.48}, "log10_of_the_hop's_rate_per_s": {"100 °C": {"r²SCAN": -9.2, "PBEsol": -8.3, "RPBE": -7.9, "spread": 1.3}, "400 °C": {"r²SCAN": 0.9, "PBEsol": 1.4, "RPBE": 1.6, "spread": 0.7}}, "in_r²SCAN": {"start's_distance_from_the_void_Å": 0.7, "at_the_start": {"neighbours": {"B": {"count": 1, "shortest_Å": 2.07, "mean_Å": 2.07}, "W": {"count": 7, "shortest_Å": 2.45, "mean_Å": 2.67}}, "charge_e": -1.02, "volume_Å³": 18.4, "moment_μB": 0.0}, "host_atoms_displaced_over_1_Å_at_the_start": {"N": 3}, "rise_in_the_cell's_pressure_on_insertion_GPa": 2.44, "estimated_change_at_a_relaxed_volume_eV": {"solution_energy": -0.1, "barrier": -0.09}, "at_the_top": {"neighbours": {"B": {"count": 1, "shortest_Å": 2.26, "mean_Å": 2.26}, "N": {"count": 2, "shortest_Å": 2.01, "mean_Å": 2.02}, "W": {"count": 9, "shortest_Å": 2.44, "mean_Å": 2.81}}, "charge_e": -0.49, "volume_Å³": 16.3, "moment_μB": 0.0, "atoms_near": "N 1.01 1.73 -0.22; N 0.19 -1.06 -1.71; B 0.46 -1.69 1.43; W -0.35 0.12 2.41; W 1.91 0.67 -1.77; W -1.51 -0.12 -2.23; W -2.17 1.48 0.61; W -0.21 -2.73 -0.47; W -0.36 2.27 -1.69; W -2.61 -1.20 0.26; W 2.65 1.33 0.81; W 0.06 2.95 1.13"}, "moving_most_across_the_top": "N, 2.0 Å from the guest", "at_the_end": {"neighbours": {"B": {"count": 1, "shortest_Å": 2.23, "mean_Å": 2.23}, "N": {"count": 2, "shortest_Å": 2.0, "mean_Å": 2.02}, "W": {"count": 9, "shortest_Å": 2.41, "mean_Å": 2.8}}, "charge_e": -0.51, "volume_Å³": 16.2, "moment_μB": 0.0}, "jump_Å": 1.97, "neighbours_left_behind": 3, "other_atoms_that_moved_over_1_Å": ["N 1.1"], "band": [[0.0, 0.0], [0.2, 0.07], [0.3, 0.2], [0.6, 0.75], [1.1, 1.25], [1.5, 0.93], [1.8, 0.6], [1.8, 0.71], [1.9, 1.26], [1.9, 1.58], [2.0, 1.51]], "other_bands'_tops_eV": ["1.89 (unfinished)", "1.96 (unfinished)", "2.36 (unfinished)", "3.70 (unfinished)", "5.39 (unfinished)"], "moved_with_spin": false, "rise_in_the_cell's_pressure_from_start_to_top_GPa": 0.93}}, {"cell": 2, "doubts": ["Some of these results are doubtful; see the notes after them."], "solution_energy_eV": {"r²SCAN": -0.1, "PBEsol": 0.02, "RPBE": -0.15}, "barrier_eV": {"r²SCAN": 2.87, "PBEsol": 2.65, "RPBE": 2.72}, "top_over_the_element_eV": {"r²SCAN": 2.76, "PBEsol": 2.67, "RPBE": 2.57}, "end_over_start_eV": {"r²SCAN": 0.56, "PBEsol": 0.27, "RPBE": 0.63}, "log10_of_the_hop's_rate_per_s": {"100 °C": {"r²SCAN": -25.8, "PBEsol": -22.9, "RPBE": -23.9, "spread": 2.9}, "400 °C": {"r²SCAN": -8.3, "PBEsol": -6.7, "RPBE": -7.2, "spread": 1.6}}, "in_r²SCAN": {"start's_distance_from_the_void_Å": 1.1, "at_the_start": {"neighbours": {"B": {"count": 2, "shortest_Å": 2.06, "mean_Å": 2.07}, "W": {"count": 9, "shortest_Å": 2.53, "mean_Å": 2.83}}, "charge_e": -1.17, "volume_Å³": 17.7, "moment_μB": 0.0}, "host_atoms_displaced_over_1_Å_at_the_start": {"W": 1}, "rise_in_the_cell's_pressure_on_insertion_GPa": 4.07, "estimated_change_at_a_relaxed_volume_eV": {"solution_energy": -0.27, "barrier": 0.05}, "at_the_top": {"neighbours": {"B": {"count": 1, "shortest_Å": 1.95, "mean_Å": 1.95}, "N": {"count": 1, "shortest_Å": 2.04, "mean_Å": 2.04}, "W": {"count": 9, "shortest_Å": 2.56, "mean_Å": 2.77}}, "charge_e": -0.93, "volume_Å³": 16.5, "moment_μB": 0.0, "atoms_near": "B 1.06 -1.35 -0.91; N -1.53 1.32 -0.24; W -2.19 -0.70 -1.11; W 0.41 -1.12 2.33; W 2.51 -0.48 0.66; W 0.88 1.74 1.79; W 0.20 2.57 -0.86; W -1.96 0.49 1.85; W -0.49 -2.84 -0.40; B 2.48 1.71 -0.34; W 0.00 -1.14 -2.81; W 2.24 0.24 -2.05; N -3.31 -0.40 0.52; B -1.85 0.29 -3.03"}, "moving_most_across_the_top": "B, 5.4 Å from the guest", "at_the_end": {"neighbours": {"B": {"count": 1, "shortest_Å": 2.18, "mean_Å": 2.18}, "W": {"count": 9, "shortest_Å": 2.58, "mean_Å": 2.74}}, "charge_e": -1.14, "volume_Å³": 18.1, "moment_μB": 0.0}, "jump_Å": 3.55, "neighbours_left_behind": 7, "other_atoms_that_moved_over_1_Å": ["B 2.3", "W 2.2", "W 1.6", "W 1.2", "W 1.2", "W 1.1"], "band": [[0.0, 0.0], [0.3, 0.74], [1.1, 1.65], [1.9, 1.89], [2.0, 2.81], [2.0, 2.21], [2.2, 2.25], [3.0, 1.93], [3.5, 0.47], [3.6, 0.1], [3.5, 0.58]], "band's_warnings": ["neb_end_point"], "other_bands'_tops_eV": ["2.85", "4.48 (unfinished)", "4.58 (unfinished)", "4.92 (unfinished)"], "moved_with_spin": false, "rise_in_the_cell's_pressure_from_start_to_top_GPa": -0.38}, "notes_on_the_results": {"doubts": ["The motion across the top is chiefly that of other atoms, so the barrier of the hopping atom's own step may differ."]}}, {"cell": 3, "took_the_site_of_a_host_atom": "B", "solution_energy_eV": {"r²SCAN": 0.53, "PBEsol": 0.35, "RPBE": 0.6}, "barrier_eV": {"r²SCAN": 2.15, "PBEsol": 2.21, "RPBE": 2.02}, "top_over_the_element_eV": {"r²SCAN": 2.68, "PBEsol": 2.55, "RPBE": 2.62}, "end_over_start_eV": {"r²SCAN": 1.25, "PBEsol": 1.15, "RPBE": 1.13}, "log10_of_the_hop's_rate_per_s": {"100 °C": {"r²SCAN": -16.1, "PBEsol": -16.9, "RPBE": -14.4, "spread": 2.5}, "400 °C": {"r²SCAN": -2.9, "PBEsol": -3.4, "RPBE": -2.0, "spread": 1.4}}, "in_r²SCAN": {"start's_distance_from_the_void_Å": 1.5, "at_the_start": {"neighbours": {"B": {"count": 1, "shortest_Å": 2.09, "mean_Å": 2.09}, "N": {"count": 1, "shortest_Å": 2.39, "mean_Å": 2.39}, "W": {"count": 9, "shortest_Å": 2.66, "mean_Å": 2.83}}, "charge_e": -0.85, "volume_Å³": 17.8, "moment_μB": 0.0}, "host_atoms_displaced_over_1_Å_at_the_start": {"B": 2, "W": 1}, "rise_in_the_cell's_pressure_on_insertion_GPa": 1.95, "estimated_change_at_a_relaxed_volume_eV": {"solution_energy": -0.05, "barrier": -0.07}, "at_the_top": {"neighbours": {"B": {"count": 2, "shortest_Å": 2.04, "mean_Å": 2.32}, "W": {"count": 8, "shortest_Å": 2.56, "mean_Å": 2.8}}, "charge_e": -1.08, "volume_Å³": 19.2, "moment_μB": 0.0}, "moving_most_across_the_top": "the guest", "at_the_end": {"neighbours": {"B": {"count": 2, "shortest_Å": 2.09, "mean_Å": 2.23}, "W": {"count": 10, "shortest_Å": 2.57, "mean_Å": 2.82}}, "charge_e": -1.01, "volume_Å³": 16.9, "moment_μB": 0.0}, "jump_Å": 2.34, "neighbours_left_behind": 5, "other_atoms_that_moved_over_1_Å": ["B 1.9", "W 1.4"], "band": [[0.0, 0.0], [0.1, 1.29], [0.2, 1.9], [1.0, 2.23], [1.6, 1.96], [2.0, 1.95], [1.7, 1.32], [2.2, 1.08], [2.2, 0.79], [2.2, 1.05], [2.3, 1.3]], "band's_warnings": ["neb_end_point"], "other_bands'_tops_eV": ["2.48", "2.53", "2.52 (unfinished)", "3.55 (unfinished)", "3.71 (unfinished)"], "moved_with_spin": false, "rise_in_the_cell's_pressure_from_start_to_top_GPa": 0.99}}, {"cell": 3, "solution_energy_eV": {"r²SCAN": 0.85, "PBEsol": 0.7, "RPBE": 0.8}, "barrier_eV": {"r²SCAN": 1.35, "PBEsol": 1.45, "RPBE": 1.37}, "top_over_the_element_eV": {"r²SCAN": 2.2, "PBEsol": 2.15, "RPBE": 2.17}, "end_over_start_eV": {"r²SCAN": 0.23, "PBEsol": 0.53, "RPBE": 0.32}, "log10_of_the_hop's_rate_per_s": {"100 °C": {"r²SCAN": -5.3, "PBEsol": -6.7, "RPBE": -5.6, "spread": 1.4}, "400 °C": {"r²SCAN": 3.1, "PBEsol": 2.3, "RPBE": 2.9, "spread": 0.8}}, "in_r²SCAN": {"start's_distance_from_the_void_Å": 0.1, "at_the_start": {"neighbours": {"B": {"count": 2, "shortest_Å": 2.2, "mean_Å": 2.21}, "N": {"count": 2, "shortest_Å": 2.01, "mean_Å": 2.16}, "W": {"count": 8, "shortest_Å": 2.53, "mean_Å": 2.74}}, "charge_e": -0.63, "volume_Å³": 15.4, "moment_μB": 0.0}, "host_atoms_displaced_over_1_Å_at_the_start": {"N": 1}, "rise_in_the_cell's_pressure_on_insertion_GPa": 2.43, "estimated_change_at_a_relaxed_volume_eV": {"solution_energy": -0.09, "barrier": -0.01}, "at_the_top": {"neighbours": {"B": {"count": 1, "shortest_Å": 2.08, "mean_Å": 2.08}, "N": {"count": 1, "shortest_Å": 2.18, "mean_Å": 2.18}, "W": {"count": 9, "shortest_Å": 2.48, "mean_Å": 2.85}}, "charge_e": -0.81, "volume_Å³": 17.1, "moment_μB": 0.0}, "moving_most_across_the_top": "W, 2.5 Å from the guest", "at_the_end": {"neighbours": {"B": {"count": 3, "shortest_Å": 2.08, "mean_Å": 2.29}, "W": {"count": 9, "shortest_Å": 2.6, "mean_Å": 2.92}}, "charge_e": -0.97, "volume_Å³": 19.2, "moment_μB": 0.0}, "jump_Å": 2.37, "neighbours_left_behind": 7, "other_atoms_that_moved_over_1_Å": ["W 2.1"], "band": [[0.0, 0.0], [0.0, 0.06], [0.0, 0.2], [0.2, 0.61], [0.4, 1.1], [0.7, 1.34], [1.0, 0.92], [1.3, 0.53], [1.6, 0.56], [2.1, 0.48], [2.4, 0.3]], "other_bands'_tops_eV": ["1.34", "1.85 (unfinished)", "2.52 (unfinished)"], "moved_with_spin": false, "rise_in_the_cell's_pressure_from_start_to_top_GPa": 0.08}}], "run_times": ["a search for paths on the learned potential PET-MAD-S 1.6 (111 atoms): 5,225 s on 16 vCPUs (AMD EPYC).", "r²SCAN relaxations and elastic bands in our DFT code, for a guest in a void, 17 runs (111 atoms): 35 to 158 s each on one H200.", "searches for saddles and their ends with a learned potential, and not DFT, 8 runs (111 atoms): 90 to 242 s each on one shared H100.", "a search for paths on the learned potential PET-MAD-S 1.6, 3 runs (111 atoms): 3,039 to 4,834 s each on 4 vCPUs (AMD EPYC).", "searches for lower electronic states, and single points in r²SCAN, PBEsol and RPBE, in our DFT code, 6 runs (111 atoms): 84 to 100 s each on one H200.", "r²SCAN relaxation of an element's crystal in our DFT code (1 atoms): 9 s on 8 vCPUs (AMD EPYC).", "PBEsol relaxation of an element's crystal in our DFT code (1 atoms): 7 s on 8 vCPUs (AMD EPYC).", "RPBE relaxation of an element's crystal in our DFT code (1 atoms): 7 s on 8 vCPUs (AMD EPYC).", "searches for lower electronic states, and single points in r²SCAN, PBEsol and RPBE, in our DFT code, 3 runs (110 atoms): 907 to 1,099 s each on 16 vCPUs (AMD EPYC)."]}